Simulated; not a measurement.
{"formula": "Cd2Sn2AsP3", "space_group": "C2", "property": "Seebeck coefficient against doping and temperature", "of": {"carriers": "electrons"}, "method": {"name": "Boltzmann equation at a constant relaxation time, on r²SCAN's bands with spin–orbit coupling and without rVV10", "program": "The DFT code and BoltzTraP2 26.3.1", "known_error": "In our tests on 18 doped crystals with gaps under 1 eV in r²SCAN, it missed 76 measured coefficients by 24 μV/K in the median, and nine in ten by under 100."}, "notes": ["BoltzTraP2 interpolated the bands from 393 k-points that symmetry leaves distinct, and misses further points near the edges by about 2 meV.", "Each mass is that of one parabolic band with as many electrons and the same conductivity or Seebeck coefficient. Those are of the electrons alone, and count the undoped crystal's own among them.", "The values without an axis are for grains of all orientations side by side. In so low a symmetry the axes are the conductivity's principal ones, which are found anew at each doping and temperature.", "While one sign of carrier conducts, the coefficient depends on how the relaxation time changes with energy, and not on its length. The second set of values has scattering in proportion to the density of states, which in doped crystals missed measurements by more, nearly always falling short, and sometimes had the wrong sign.", "Doping only moves the Fermi level in the static crystal's bands, which is crude at 10²¹ per cm³. Phonon drag and polarons are left out, and whether the crystal can be so doped or so heated isn't calculated."], "caution": "Some of these results are doubtful; see the notes after them.", "values": {"net_doping_per_cm3": [1e+18, 1e+19, 1e+20, 1e+21], "seebeck_coefficient_microvolt_per_K": {"300 K": [-153, -49, null, null], "600 K": [-241, -96, null, null], "900 K": [-281, -142, null, null]}, "seebeck_coefficient_with_scattering_by_density_of_states_microvolt_per_K": {"300 K": [-100, -13, null, null], "600 K": [-174, -35, null, null], "900 K": [-220, -64, null, null]}, "seebeck_coefficient_by_axis_microvolt_per_K": {"best conducting": {"300 K": [-152, -48, null, null], "600 K": [-240, -95, null, null], "900 K": [-280, -140, null, null]}, "second": {"300 K": [-153, -49, null, null], "600 K": [-242, -96, null, null], "900 K": [-282, -142, null, null]}, "third": {"300 K": [-154, -49, null, null], "600 K": [-242, -97, null, null], "900 K": [-282, -143, null, null]}}, "conductivity_over_relaxation_time_1e18_per_ohm_m_s": {"300 K": [0.39, 2.8, null, null], "600 K": [0.33, 2.6, null, null], "900 K": [0.32, 2.4, null, null]}, "conductivity_over_relaxation_time_by_axis_1e18_per_ohm_m_s": {"best conducting": {"300 K": [0.42, 2.9, null, null], "600 K": [0.36, 2.7, null, null], "900 K": [0.34, 2.5, null, null]}, "second": {"300 K": [0.38, 2.7, null, null], "600 K": [0.33, 2.6, null, null], "900 K": [0.31, 2.3, null, null]}, "third": {"300 K": [0.36, 2.6, null, null], "600 K": [0.32, 2.5, null, null], "900 K": [0.3, 2.3, null, null]}}, "undoped_seebeck_coefficient_microvolt_per_K": {"600 K": -368, "900 K": -229}, "undoped_seebeck_coefficient_with_scattering_by_density_of_states_microvolt_per_K": {"600 K": -498, "900 K": -317}, "undoped_seebeck_coefficient_by_axis_microvolt_per_K": {"best conducting": {"600 K": -363, "900 K": -228}, "second": {"600 K": -369, "900 K": -229}, "third": {"600 K": -373, "900 K": -229}}, "undoped_conductivity_over_relaxation_time_1e18_per_ohm_m_s": {"600 K": 0.0078, "900 K": 0.11}, "undoped_conductivity_over_relaxation_time_by_axis_1e18_per_ohm_m_s": {"best conducting": {"600 K": 0.0084, "900 K": 0.12}, "second": {"600 K": 0.0077, "900 K": 0.11}, "third": {"600 K": 0.0073, "900 K": 0.1}}, "undoped_carriers_of_each_sign_per_cm3": {"600 K": 1.9e+16, "900 K": 3.2e+17}, "fermi_level_above_the_conduction_band_bottom_eV": {"300 K": [0.04, 0.21, null, null], "600 K": [0.0, 0.2, null, null], "900 K": [-0.06, 0.16, null, null]}, "conductivity_mass_in_electron_masses": {"300 K": [0.073, 0.1, null, null], "600 K": [0.084, 0.11, null, null], "900 K": [0.099, 0.12, null, null]}, "seebeck_mass_in_electron_masses": {"300 K": [0.063, 0.076, null, null], "600 K": [0.068, 0.079, null, null], "900 K": [0.076, 0.087, null, null]}, "highest_power_factor_over_relaxation_time_1e10_W_per_m_K2_s": {"300 K": 0.91, "600 K": 2.5, "900 K": 7.7}, "doping_at_that_power_factor_per_cm3": {"300 K": 1e+18, "600 K": 5e+18, "900 K": 8e+19}, "seebeck_coefficient_at_that_power_factor_microvolt_per_K": {"300 K": -136, "600 K": -133, "900 K": -86}, "with_a_coefficient_of_at_least_100_microvolt_per_K": {"highest_power_factor_over_relaxation_time_1e10_W_per_m_K2_s": {"900 K": 5.0}, "doping_at_that_power_factor_per_cm3": {"900 K": 3e+19}, "seebeck_coefficient_at_that_power_factor_microvolt_per_K": {"900 K": -100}}, "gap_of_these_bands_eV": 0.61}, "structure": {"cell": {"a": 13.079, "b": 5.939, "c": 5.977, "beta": 116.97}, "sites": [["Cd", "4c", 0.1297, 0, 0.8697], ["Sn", "4c", 0.1256, 0.511, 0.3785], ["As", "2a", 0, 0.2561, 0], ["P", "2b", 0, 0.751, 0.5], ["P", "4c", 0.2505, 0.2596, 0.7409]], "relaxed_in": "r²SCAN+rVV10", "starting_structure": "a calculated one from the Open Quantum Materials Database"}, "ground_state": {"method": "r²SCAN+rVV10", "program": "dft", "energy_above_hull_meV_per_atom": 2, "magnetic_order": "none"}, "notes_on_the_results": {"notes": ["The undoped crystal's own electrons and holes change the coefficient by 10 μV/K or more up to 10¹⁸ per cm³ at 900 K, and the second set's often at heavier doping and lower temperature too. Those values hang on the gap, and on giving electrons and holes the same relaxation time. r²SCAN usually makes a gap too narrow. HSE06 gives these bands a gap of 0.99 eV.", "The bands have a gap of 0.61 eV, against a gap of 0.62 eV without spin–orbit coupling.", "Within 0.3 eV of their bottom, the conduction bands have minima at Γ (one valley).", "The undoped values hang on the gap, and the coefficient above all on the assumption that electrons and holes have the same relaxation time. At 600 K they hold only for a perfect crystal, since a real one's defects can outnumber so few carriers. At 300 K the gap is too wide for the sums to give them.", "A null Seebeck coefficient at one doping is where the Fermi level would lie over 0.5 eV beyond the gap, which wasn't calculated.", "The highest power factor is sought among the dopings of 10¹⁷ to 10²¹ per cm³ that give the coefficient the carriers' own sign, and leave the Fermi level within 0.5 eV of the gap. At 900 K it is still rising at one of those limits. At 900 K its coefficient is under 100 μV/K in size, so the carriers' own conduction of heat would leave a poor thermoelectric.", "The remaining notes are on the crystal's structure and ground state.", "At its size, the gap in r²SCAN+rVV10 is typically 20 to 40% too narrow, by our tests, and can be under half the real one."]}, "run_times": {"this_property": ["r²SCAN single point, 2 runs (8 atoms): 12 s (48 k-points) and 27 s (200 k-points) on 4 vCPUs.", "r²SCAN single point with band energies, 2 runs (8 atoms, 128 k-points): 17 s (bands at 5 k-points) and 34 s (bands at 194 k-points) on 4 vCPUs (Intel Xeon 6975P-C).", "r²SCAN+SOC single point with band energies (8 atoms, 96 k-points, bands at 58 k-points): 4 s on one H100 GPU.", "r²SCAN+SOC single point with band energies, 2 runs (8 atoms, 96 k-points): 28 s (bands at 151 k-points) and 84 s (bands at 172 k-points) on 16 vCPUs.", "r²SCAN+SOC single point with band energies (8 atoms, 96 k-points, bands at 40 k-points): 48 s on 4 vCPUs (Intel Xeon 6975P-C).", "BoltzTraP2, band interpolation and Boltzmann transport (8 atoms, 12 bands, 393 irreducible k-points): 19 s on 4 vCPUs (AMD EPYC).", "BoltzTraP2, band interpolation and search for valleys (8 atoms, 12 bands, 393 irreducible k-points): 18 s on 4 vCPUs (Intel Xeon).", "Together these used 42 vCPU-minutes and 4 s of an H100."]}}